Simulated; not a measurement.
{"formula": "Sr2ZnAs", "space_group": "Amm2", "property": "orbital make-up of the electronic states", "method": {"name": "r²SCAN+rVV10, with Löwdin's projections of the states", "program": "our DFT code", "known_error": "In our tests on 61 crystals, our DFT code and VASP agreed within 0.05 eV on a centre and 1 point on a share nine times in ten, but another choice of orbitals often changes a share by 10 to 60% of itself, and typically moves a centre by 0.1 eV, or by 0.3 for an early metal's d and 0.7 for a metal's p."}, "notes": ["Our DFT code projects the states on free atoms' orbitals, made orthogonal by Löwdin's method, and our own script averages over energy, so counts and shares are approximate.", "A shell's centre is the mean energy of the middle 80% of its filled states, over all its element's atoms, and its marks are the means around their 10% and 90% points. Its count includes its share of the bonds, so a formally empty shell has one too.", "In our tests against measurement (in arXiv:1505.05245 and arXiv:2007.11150), r²SCAN put the d states of Zn and Cd 1.6 to 3.2 eV too high.", "Energies are from the Fermi level, and states are counted down to −17 eV. A shell may have gaps between its marks, so its centre is a mean and needn't be a level. Weight in a distant band can pull a mark far out, and the centre too.", "Densities of states are of both spins, and are converged to about 5%, except beside narrow peaks and in dips. Those at the Fermi level are averaged over about 0.1 eV, so beside a steep edge they take in its tail.", "The rest of the states lies in shells that aren't named, such as most elements' outer s, or in no orbital, as between the atoms. Most metals' empty p shells aren't projected on, so their neighbours' counts and shares take in part of that weight.", "The empty d shell of Sr is projected on for the shares, and not for the counts.", "The d shell of Sr is wide enough to take in part of the neighbours' states, so its weight at the Fermi level can be too high."], "structure": {"cell": {"a": 4.376, "b": 4.525, "c": 11.588}, "sites": [["Sr", "2a", 0, 0, 0], ["Sr", "2b", 0.5, 0, 0.276], ["Zn", "2a", 0, 0, 0.7094], ["As", "2b", 0.5, 0, 0.5641]], "relaxed_in": "r²SCAN+rVV10", "starting_structure": "a calculated one from the Alexandria database"}, "values": {"filled_shells": {"Zn 3d": {"electrons_per_atom": 10.0, "centre_eV": -7.47, "lower_mark_eV": -7.5, "upper_mark_eV": -7.4}, "As 4s": {"electrons_per_atom": 1.8, "centre_eV": -10.91, "lower_mark_eV": -11.1, "upper_mark_eV": -8.3}, "As 4p": {"electrons_per_atom": 4.9, "centre_eV": -2.61, "lower_mark_eV": -4.6, "upper_mark_eV": -1.5}}, "states_at_the_fermi_level_per_eV_per_atom": 0.31, "mean_states_per_eV_per_atom_in_ranges_from_the_fermi_level": {"−1.5 to 0 eV": 0.3, "−0.3 to 0 eV": 0.29, "0 to 0.3 eV": 0.33, "0 to 1.5 eV": 0.61}, "shares_at_the_fermi_level_percent": {"Sr 4d": 63, "As 4p": 4, "As 4s": 1, "the rest": 33}, "states_at_the_fermi_level_per_eV_per_atom_of_its_element": {"Sr 4d": 0.39, "Zn 3d": 0.004, "As 4s": 0.01, "As 4p": 0.047}}, "ground_state": {"method": "r²SCAN+rVV10", "program": "our DFT code", "energy_above_hull_meV_per_atom": 114, "magnetic_order": "none"}, "notes_on_the_results": {"notes": ["Within 1.5 eV of the Fermi level the density of states, per eV and atom and averaged over about 0.1 eV, is highest (1.02) at the lower end of that range. Within 1.5 eV of the Fermi level it is lowest (0.034) at −1.00 eV."]}, "run_times": {"this_property": ["Our DFT code, r²SCAN+rVV10 single point with density of states, 2 runs (4 atoms, 648 k-points, 3,840-point k-mesh for the density of states): 23 to 24 s each on 16 vCPUs (AMD EPYC).", "Of these, the runs added for the analysis of the shells (methods run: r²SCAN+rVV10) used 6.4 vCPU-minutes.", "Of these, the runs added for the analysis of the Fermi level (methods run: r²SCAN+rVV10) used 6.1 vCPU-minutes.", "A calculation may also rest on runs that weren't added for it."]}}